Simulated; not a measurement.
{"material": "amorphous Ge₂₄Te₄₄Se₃₂", "nominal_atomic_percent": {"Ge": 24.0, "Se": 32.0, "Te": 44.0}, "how_its_cells_were_made": "A learned potential (a NEP) cooled 6 melts of about 100 atoms (starting temperature 1200 K) at 0.7 K/ps, under 0.3 GPa, and another, PET-MAD, annealed them. VASP, in r²SCAN+rVV10 without spin, then relaxed each glass's atoms and volume at 0 K. The melts were cooled under a load, which was chosen to bring six trial glasses near their measured densities. So fast a quench leaves more disorder than a real glass has, and the composition may really crystallise or unmix.", "cell": "Number 3 of 6. One cell's values scatter about the glass's.", "atoms_in_the_cell": {"Ge": 24, "Se": 32, "Te": 44}, "structure": {"method": "A learned potential's quench, last relaxed in r²SCAN+rVV10 by our DFT code.", "cubic_cell_side_angstrom": 15.045, "positions_angstrom": {"Ge": [[5.37, 14.21, 6.98], [1.81, 14.76, 5.52], [2.85, 11.6, 6.7], [9.67, 9.2, 5.34], [14.19, 10.7, 11.96], [12.35, 3.39, 6.83], [3.53, 2.82, 11.45], [5.22, 5.06, 10.08], [7.46, 3.77, 6.84], [4.62, 2.77, 4.73], [14.35, 13.86, 14.1], [11.46, 13.88, 1.12], [14.02, 0.79, 7.49], [5.76, 11.9, 11.86], [13.25, 2.48, 13.45], [9.7, 12.41, 6.82], [0.1, 2.25, 10.1], [8.01, 13.24, 9.4], [9.42, 1.42, 14.52], [8.49, 12.58, 3.2], [1.13, 8.61, 5.83], [5.74, 1.26, 14.55], [8.5, 8.99, 2.33], [14.43, 14.34, 2.79]], "Se": [[13.54, 0.51, 9.84], [7.57, 1.78, 13.11], [4.43, 5.21, 4.54], [2.13, 1.11, 10.56], [0.11, 13.85, 6.94], [2.89, 4.99, 10.7], [6.3, 2.17, 1.64], [8.08, 12.46, 11.62], [5.73, 2.78, 10.53], [0.37, 12.73, 12.31], [0.41, 13.09, 1.03], [11.25, 10.61, 6.51], [10.61, 8.31, 3.32], [9.18, 14.57, 0.93], [14.14, 8.14, 4.71], [7.64, 11.54, 7.75], [12.68, 0.68, 1.94], [12.06, 13.37, 13.93], [0.8, 1.01, 3.79], [6.58, 0.04, 9.04], [4.4, 13.76, 12.31], [4.41, 9.85, 6.56], [1.94, 6.74, 7.08], [12.15, 1.16, 6.05], [9.22, 13.95, 5.12], [6.85, 2.09, 5.21], [10.87, 3.91, 8.62], [6.35, 6.65, 11.48], [0.06, 1.06, 13.9], [12.75, 5.12, 5.33], [0.7, 10.6, 7.03], [2.95, 12.88, 4.64]], "Te": [[12.13, 10.84, 10.32], [3.48, 1.42, 6.79], [5.26, 13.76, 14.88], [9.98, 3.54, 0.93], [7.46, 6.57, 1.8], [14.54, 9.19, 2.41], [9.04, 10.79, 0.48], [1.01, 9.52, 10.54], [11.73, 11.69, 2.52], [3.87, 1.7, 2.48], [4.9, 10.55, 9.79], [4.78, 5.82, 2.04], [6.86, 8.61, 9.9], [9.49, 9.04, 13.37], [1.48, 5.06, 2.16], [10.38, 4.59, 11.84], [13.03, 4.24, 0.31], [14.17, 4.13, 11.59], [2.15, 8.18, 12.62], [5.77, 10.14, 13.8], [5.5, 5.45, 7.53], [5.06, 11.29, 2.56], [8.99, 5.38, 14.19], [3.07, 10.27, 14.13], [8.87, 5.23, 5.23], [12.61, 6.75, 7.45], [1.82, 7.8, 1.84], [12.51, 8.07, 10.28], [3.66, 2.79, 14.03], [3.38, 13.22, 8.63], [8.94, 2.21, 8.39], [0.12, 6.17, 8.75], [11.06, 1.47, 12.46], [0.71, 4.75, 14.6], [13.6, 9.83, 14.36], [10.5, 13.84, 8.86], [11.8, 7.76, 14.25], [7.29, 10.25, 4.37], [6.06, 13.83, 2.86], [9.48, 7.17, 7.05], [0.01, 3.24, 7.61], [3.3, 8.8, 4.39], [9.91, 7.16, 10.75], [13.34, 12.76, 4.53]]}}, "density": {"method": "The volume that VASP's r²SCAN+rVV10 gave after the learned potential's quench.", "known_error": "It was about 4% under the measured density in 32 chalcogenide glasses and films.", "g_per_cm3": 4.82}, "thermal_conductivity": {"method": "Calculated by the harmonic theory of Allen and Feldman, in r²SCAN+rVV10 without spin, by our plane-wave PAW DFT code. That relaxed the cell's atoms again at its volume, to 0.003 eV/Å, and found its force constants by perturbation theory, at 300 eV and Γ. They were interpolated to 4×4×4 wavevectors. The long-ranged forces of the Born charges are left out in this cell, where the filled and empty levels at that k-point, which may be a defect's, lie within 0.5 eV, and the levels there are smeared by 0.05 eV. A mode's diffusivity sums its couplings to the others by the heat flux, and we gave that sum's delta function a Gaussian's standard deviation of 0.32 meV, which is four spacings of the lower half of the modes. The modes have Bose–Einstein statistics, and the structure is frozen at every temperature. Anharmonicity, the long free paths of sound waves, any electrons' heat and a film's interfaces are left out.", "known_error": "It usually reads low, and it failed its check on changes. For about 35 chalcogenide glasses and films at room temperature, it gave a median of about 0.75 of the measured value, and 0.6 to 1.15 for eight in ten. Most bulk selenides read about 0.7, as did Ge₂Sb₂Te₅, the best-measured film, while one laboratory's films and two Te-rich glasses mostly read high. It followed the changes among bulk Ge–Ga–Se glasses, but among like tellurides it did worse than assuming none. Other temperatures are unchecked, and many such glasses soften or crystallise below 600 K.", "at_300_k_w_per_m_k": 0.132, "along_x_y_and_z_at_300_k_w_per_m_k": [0.127, 0.138, 0.13], "by_temperature_w_per_m_k": {"100 K": 0.124, "150 K": 0.128, "200 K": 0.13, "250 K": 0.131, "300 K": 0.132, "400 K": 0.132, "500 K": 0.132, "600 K": 0.132}}, "run_times": ["r²SCAN+rVV10 relaxation, perturbation theory and Allen–Feldman sums in our DFT code (100 atoms): 3,053 s on 16 vCPUs (AMD EPYC)."]}